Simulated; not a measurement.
{"formula": "TlPuCl5", "space_group": "C2/c", "property": "relaxed structure and formation energy", "method": {"name": "r²SCAN+U (U = 1 eV on Pu)", "program": "dft", "known_error": "On 18 oxides and halides of Np and Pu in our tests, each left out of the fit of its elements' energies, it missed measured formation enthalpies by 0.04 eV per atom on average, but, partly against estimated enthalpies, it put some halides 0.05 to 0.27 too low."}, "notes": ["A learned potential took the relaxation's first steps, and DFT finished it. No distortion of lower symmetry was looked for, except any that an order of spins or orbitals brings, so the crystal may be unstable against one.", "The values with spin–orbit coupling rest on a further run, with no atom moved and the spins started along c. All the others leave it out.", "The hull is built from a list of measured and predicted phases of these elements, in the same method. Most of those were relaxed by a learned potential and then loosely by DFT, which in a few left the potential's cell as it was.", "The energies of the metals with a U, and of O₂, F₂ and Cl₂, each have a shift that is fitted to measured formation enthalpies.", "The density takes Pu's mass number as 244.", "A label such as Cl1 counts that element's sites, in the structure's order.", "The formation energy is relative to hcp Tl, Pu's fitted energy and Cl₂'s fitted energy.", "Our list of phases has no other structure of this formula, so none was compared.", "The moments on plutonium are the spins alone, without the orbital moment, which opposes the spin and is usually as large or larger. The real moments on plutonium, and their order, may be quite different, or they may vanish.", "Plutonium has no stable isotope, so this crystal is radioactive.", "The formation energy isn't corrected for spin–orbit coupling.", "In our tests on NpO₂ and PuO₂, the gap in r²SCAN+U was 0.9 to 1.4 eV too narrow (against the measured gaps in McCleskey et al., J. Appl. Phys. 113, 013515, 2013).", "r²SCAN+U can choose the wrong magnetic order, or give one to a crystal that really has none."], "caution": "Some of these results are doubtful; see the notes after them.", "structure": {"cell": {"a": 11.787, "b": 8.138, "c": 10.67, "beta": 112.18}, "sites": [["Tl", "4e", 0, 0.4801, 0.25], ["Pu", "4a", 0, 0, 0], ["Cl", "4e", 0, 0.069, 0.25], ["Cl", "8f", 0.0909, 0.291, 1.0143], ["Cl", "8f", 0.2145, 0.1156, 0.6204]], "relaxed_in": "r²SCAN+U (U = 1 eV on Pu)", "before_relaxation": {"source": "a calculated one from the Alexandria database", "space_group": "C2/c", "cell": {"a": 12.25, "b": 8.595, "c": 10.581, "beta": 113.74}, "sites": [["Tl", "4e", 0, 0.4672, 0.25], ["Pu", "4a", 0, 0, 0], ["Cl", "4e", 0, 0.0695, 0.25], ["Cl", "8f", 0.068, 0.2839, 0.9961], ["Cl", "8f", 0.2153, 0.0897, 0.6167]]}}, "values": {"formation_energy_eV_per_atom": -1.779, "energy_above_hull_meV_per_atom": 54, "band_gap_eV": 1.36, "gap_is_direct": false, "least_direct_gap_eV": 1.37, "density_g_per_cm3": 4.38, "volume_Å3_per_atom": 33.85, "magnetic_order": "antiferromagnetic", "kind_of_order_is_decided_in_this_method": true, "net_moment_μB_per_formula_unit": 0.0, "band_gap_with_spin_orbit_eV": 1.41, "dimensions_of_bonding": 3, "is_polar": false, "nearest_neighbours_Å": {"Pu–Cl": 2.54, "Tl–Cl": 3.21}, "neighbours": {"Tl": "7 Cl (4 at 3.21, 1 at 3.35 and 2 at 3.45 Å)", "Pu": "6 Cl (2 at 2.54, 2 at 2.58 and 2 at 2.73 Å) [PuCl₆ octahedron, angles 85 to 95°]", "Cl1": "2 Pu at 2.73 Å (156° apart) and 1 Tl at 3.35 Å", "Cl2": "1 Pu at 2.58 Å and 2 Tl at 3.21 and 3.45 Å", "Cl3": "1 Pu at 2.54 Å and 1 Tl at 3.21 Å"}, "lowest_mixture_of_other_formulas": [{"formula": "Tl2PuCl6", "space_group": "P2_1/c", "share_of_atoms": 0.429, "formation_energy_eV_per_atom": -1.707, "structure_is_by_analogy": true}, {"formula": "PuCl3", "space_group": "P6_3/m", "share_of_atoms": 0.381, "formation_energy_eV_per_atom": -2.461, "structure_is_from": "the Materials Project"}, {"formula": "TlCl3", "space_group": "C2/m", "share_of_atoms": 0.191, "formation_energy_eV_per_atom": -0.859, "structure_is_from": "the Materials Project"}], "energy_above_that_mixture_meV_per_atom": 54}, "notes_on_the_results": {"notes": ["The lowest orders that were compared lie within 1 meV per magnetic atom of each other, so in this method the crystal would order only below about 10 K, if at all, unless other pairs of spins couple more strongly.", "Through its 7 Cl, Tl shares edges with 2 Tl and 2 Pu, and corners with 4 Pu. Through its 6 Cl, Pu shares edges with 2 Tl, and corners with 4 Tl and 2 Pu (Pu–Cl–Pu 156°).", "Occupations of the f shells' natural orbitals, out of 1 for each spin, with U = 1 eV on Pu: Pu, majority 0.99 × 4, 0.24, 0.18, 0.07 and minority 0.14, 0.12, 0.07, 0.04, 0.03 × 2, 0.00. These 5f orbitals are found without spin–orbit coupling, which would mix them, so the real states are combinations of them.", "The electrons with a U may settle in several states, and this is the lowest that a search found in this cell.", "The band gap is indirect, from the zone-boundary point k = (0, 0, 0.5) to the zone-boundary point k = (0.5, 0.5, −0.5). The least direct gap lies at the zone-boundary point k = (0, 0, 0.5). Here k is in the reciprocal axes of the conventional cell."]}, "run_times": {"relaxation_and_ground_state": ["The learned potential PET-OMat, first guess at the structure, which DFT may not use (14 atoms): 7 s on 4 vCPUs (AMD EPYC).", "r²SCAN+U single point, 10 runs (spin-polarised): from 36 s (14 atoms, 15 k-points, light settings) to 7.9 min (14 atoms, 18 k-points) on 4 vCPUs (Intel Xeon), summing to 18 min.", "r²SCAN+U single point, 3 runs (28 atoms, spin-polarised, light settings): from 21 s (8 k-points) to 54 s (9 k-points) on 16 vCPUs, summing to 1.8 min.", "r²SCAN+U search for the lowest filling of the orbitals, 2 runs (14 atoms, 9 k-points, spin-polarised, light settings): 79 s to 5.7 min each on 4 vCPUs (Intel Xeon).", "r²SCAN+U relaxation, 3 runs (14 atoms, spin-polarised): from 83 s (96 k-points, 2 steps) to 3.2 min (18 k-points, 20 steps) on 16 vCPUs (AMD EPYC), summing to 6.1 min.", "r²SCAN+U single point with band energies, 3 runs (14 atoms, spin-polarised): from 46 s (16 k-points, bands at 16 k-points) to 98 s (96 k-points, bands at 69 k-points) on 16 vCPUs (Intel Xeon), summing to 3.6 min.", "r²SCAN+U+SOC single point with band energies (14 atoms, 16 k-points, bands at 16 k-points): 3.8 min on 16 vCPUs (Intel Xeon).", "Together these used 5.8 vCPU-hours."]}}